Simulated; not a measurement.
{"formula": "MgF2", "space_group": "P4_2/mnm", "property": "a dopant's or impurity's charge states, levels and formation energy", "of": {"defect": "interstitial Li"}, "series": ["Guests between the atoms in MgF2 (P4_2/mnm)", "Li between the atoms in different crystals"], "results": {"r²SCAN": {"method": {"name": "r²SCAN supercell at one k-point, searched from several starting structures in PBEsol, corrected for its size, and set against HSE06's band edges, with the energies of the states that are stable or nearly so from a larger supercell of 192 atoms", "program": "VASP 6.6.1 for the supercells and the alignment of the band edges, and our DFT code for the host's permittivities, gap in HSE06 and competing phases, with our own scripts for the search, the relaxations and the size correction", "known_error": "As it's run here, against 10 measured levels of interstitials (all in Si or Ge), this method was 0.08 eV off on average, or 7% of the gap (18% at worst), where guessing mid-gap is 27% off. Any that it didn't find in the gap (2) count as at its edge. That passed our mark. The tests of the method as it's run here weren't blind: the calculation, and our rules for which values count, were refined after results on those cases had been seen, though nothing was fitted to them. Formation energies were checked only for 8 interstitial 3d metals in Si, and were 0.43 eV (16%) from measured ones on average, and mostly too low.", "formation_energies": "They are VASP's, all lowered by 0.04 eV, which is our DFT code's difference from it on single points at a charge of +1, each with its own elements. That is because VASP's PAW files here are lighter."}, "values": {"host_band_gap_in_HSE06_eV": 9.47, "stable_charges": [1, 0], "further_charges_may_be_stable": true, "transition_levels": [{"charges": "+1/0", "above_valence_band_eV": null, "below_conduction_band_eV": null}], "formation_energy_with_fermi_level_at_valence_band_top_eV": {"+1": -6.14, "0": null}, "formation_energy_with_fermi_level_in_mid_gap_eV": -1.4, "growth_for_these_energies": {"favours_the_defect": "most", "chemical_potentials_from_elements_at_0_K_eV": {"Li": -0.59}, "in_equilibrium_with": ["elemental Mg", "solid LiF from the Materials Project"]}}, "bader_charges": {"method": "Bader's partition of r²SCAN's density in our DFT code, on VASP's structures and spins, in units of e. They are usually much smaller than formal charges.", "by_the_cell's_charge": {"+1": {"guest": 0.9, "nearest_neighbours": [{"element": "F", "count": 6, "mean_charge": -0.9, "in_the_perfect_crystal": -0.9}]}}}, "second_code": {"method": "Our DFT code repeated the stable states in r²SCAN as single points on VASP's structures and spins, with its own PAW files and its own energies of the elements. It then searched each for a lower electronic state, with the spin free and the atoms held. The structures, the band edges, any change in a larger supercell and any hydrogen-like estimate are taken from the first calculation, so those aren't checked.", "formation_energy_from_the_elements_in_mid_gap": {"VASP_eV": -1.96, "dft_eV": -1.99, "difference_as_percent": -1.8}, "search_by_charge": {"+1": "It found no state more than 0.05 eV lower."}}}, "HSE06": {"method": {"name": "HSE06 supercell at one k-point, with the atoms relaxed from where r²SCAN left them after a search in PBEsol, and corrected for its size, with r²SCAN's changes of energy in a larger supercell of 192 atoms", "program": "Our DFT code, after the semilocal runs in VASP 6.6.1, with our own scripts for the search, the relaxations and the size correction", "known_error": "As it's run here, against 9 measured levels of interstitials (all in Si or Ge), this method was 0.13 eV off on average, or 12% of the gap (28% at worst), where guessing mid-gap is 26% off. Any that it didn't find in the gap (2) count as at its edge. That missed our pass mark, since it lacked over a fifth of the levels. It gave no value for 1 more. The tests of the method as it's run here weren't blind: the calculation, and our rules for which values count, were refined after results on those cases had been seen, though nothing was fitted to them."}, "values": {"host_band_gap_eV": 9.47, "stable_charges": [1, 0], "further_charges_may_be_stable": true, "transition_levels": [{"charges": "+1/0", "above_valence_band_eV": null, "below_conduction_band_eV": null}]}}, "DD-RSH-CAM": {"method": {"name": "DD-RSH-CAM supercell at one k-point, with the atoms relaxed from where r²SCAN left them after a search in PBEsol, and corrected for its size, with r²SCAN's changes of energy in a larger supercell of 192 atoms", "program": "Our DFT code, after the semilocal runs in VASP 6.6.1, with our own scripts for the search, the relaxations and the size correction", "known_error": "As it's run here, against 9 measured levels of interstitials (all in Si or Ge), this method was 0.23 eV off on average, or 20% of the gap (54% at worst), and mostly too high, where guessing mid-gap is 26% off. Any that it didn't find in the gap (2) count as at its edge. That missed our pass mark, since it lacked over a fifth of the levels. It gave no value for 1 more. The tests of the method as it's run here weren't blind: the calculation, and our rules for which values count, were refined after results on those cases had been seen, though nothing was fitted to them."}, "values": {"host_band_gap_eV": 14.21, "stable_charges": [1, 0], "further_charges_may_be_stable": true, "transition_levels": [{"charges": "+1/0", "above_valence_band_eV": null, "below_conduction_band_eV": null}]}}}, "agreement": "The functionals r²SCAN, HSE06 and DD-RSH-CAM agree that this defect can turn positive (a donor level), and that it is stable at a charge of +1 and 0. A level counts here however deep it is, and needn't dope the crystal. Further charges may be stable in each. No level has a value in two of them. Levels that aren't settled in r²SCAN, HSE06 and DD-RSH-CAM are left out of this comparison, and may differ more. These results aren't independent: the hybrids start from r²SCAN's structures and spins, or from each other's, and try no other charge, and r²SCAN takes HSE06's band edges.", "formation_energy_from_the_elements_in_mid_gap": {"about": "The guest comes from its element at 0 K, and any atom that it replaces returns to its own, so no compound limits their chemical potentials. The Fermi level is in the middle of HSE06's gap, and each method has its own lowest charge there. The elements have r²SCAN's structures and magnetic orders in each method, but for weak moments and moves worth under 0.05 eV, and any change that r²SCAN found in a larger supercell is added in each. Unless it's noted otherwise, the r²SCAN and rev-vdW-DF2 values are VASP's, shifted by our DFT code's difference from it on single points in r²SCAN. The HSE06 value comes from the same code and supercells as its levels, with no dispersion forces. The rev-vdW-DF2 value comes from single points in VASP on r²SCAN's structures and spins, at each charge within 0.5 eV of the lowest in r²SCAN. HSE06's and rev-vdW-DF2's formation energies haven't been checked against measurements.", "r²SCAN": {"program": "VASP, shifted towards our DFT code", "charge": 1, "energy_eV": -1.99}, "HSE06": {"program": "our DFT code", "charge": 1, "energy_eV": -1.91, "by_charge_with_fermi_level_at_valence_band_top_eV": {"+1": -6.64}}, "rev-vdW-DF2": {"program": "VASP, shifted towards our DFT code", "charge": 1, "energy_eV": -1.92}, "agreement": {"on_the_sign": "they agree", "spread_eV": 0.08, "spread_as_percent_of_the_mean_size": 4}}, "explaining_quantities": {"about": "These are for the first supercell, and the charges that came out stable, except those whose energy is only an estimate. Each functional relaxes from the last one's structure, and stops once it's predicted to gain under 8 meV more (16 in r²SCAN, after its first step), so distances may be a few hundredths of an Å off its own minimum, or still the last one's. One k-point can split bonds that should be equal, by as much as 6% for a soft centre in a narrow gap, and so a splitting of that size doesn't show a real distortion. A guest's move off its site may be false too. Orbitals are Kohn–Sham ones at the supercell's one k-point, which misses the band edges, and count from that functional's own valence-band top with no correction for the cell's charge, so they aren't transition levels. The nearest atoms needn't all be bonded.", "host_band_edges_on_r²SCAN's_structure_with_the_mean_potentials_aligned": {"r²SCAN": {"valence_band_top_eV": 0.0, "conduction_band_bottom_eV": 8.05}, "HSE06": {"valence_band_top_eV": -1.13, "conduction_band_bottom_eV": 8.34}}, "host_static_permittivity_in_r²SCAN_principal_values": [4.6, 5.4, 5.4], "r²SCAN": {"moments_and_shares": "within VASP's atomic spheres", "by_charge": {"+1": {"no_atom_moved_in_this_functional": true, "nearest_atoms_Å": {"F": [1.79, 1.79, 2.04, 2.04, 2.05, 2.05]}, "largest_move_of_a_host_atom_Å": 0.23, "the_cell's_moment_μB": 0, "highest_filled_orbital": {"eV": -0.19, "percent_on_the_guest": 0}, "lowest_empty_orbital": {"eV": 8.49, "percent_on_the_guest": 1}}}}, "HSE06": {"moments_and_shares": "Hirshfeld's and Voronoi's, in our DFT code", "by_charge": {"+1": {"no_atom_moved_in_this_functional": true, "nearest_atoms_Å": {"F": [1.79, 1.79, 2.04, 2.04, 2.05, 2.05]}, "largest_move_of_a_host_atom_Å": 0.23, "the_cell's_moment_μB": 0, "highest_filled_orbital": {"eV": -0.19, "percent_on_the_guest": 0}, "lowest_empty_orbital": {"eV": 9.92, "percent_on_the_guest": 1}}}}, "DD-RSH-CAM": {"moments_and_shares": "Hirshfeld's and Voronoi's, in our DFT code", "by_charge": {"+1": {"nearest_atoms_Å": {"F": [1.77, 1.77, 2.04, 2.04, 2.05, 2.06]}, "largest_move_of_a_host_atom_Å": 0.22, "the_cell's_moment_μB": 0, "highest_filled_orbital": {"eV": -0.19, "percent_on_the_guest": 0}, "lowest_empty_orbital": {"eV": 14.69, "percent_on_the_guest": 1}}}}}, "structure": {"host": {"relaxed_in": "r²SCAN", "relaxed_by": "our DFT code", "cell": {"a": 4.619, "c": 3.045}, "sites": [["Mg", "2a", 0, 0, 0], ["F", "4f", 0.303, 0.303, 0]], "starting_structure": "a measured one from the Crystallography Open Database"}, "defect_in_r²SCAN": {"supercell_vectors_Å": [[9.239, 0.0, -3.045], [0.0, 4.619, -9.134], [4.619, 9.239, 0.0]], "the_16_nearest_atoms_from_the_guest_by_charge_Å": {"+1": [["F", 1.0, -1.49, 0.0], ["F", -1.01, 1.48, 0.0], ["F", 1.28, 0.79, 1.38], ["F", 1.28, 0.79, -1.38], ["F", -1.29, -0.8, -1.38], ["F", -1.29, -0.8, 1.39], ["Mg", 2.52, -0.05, 0.0], ["Mg", -2.53, 0.05, 0.0], ["Mg", 0.0, 2.38, 1.55], ["Mg", -0.01, 2.38, -1.54], ["Mg", -0.01, -2.39, -1.55], ["Mg", 0.0, -2.39, 1.54], ["F", 0.92, 3.19, 0.0], ["F", -0.93, -3.2, 0.0], ["F", -0.91, 1.41, -3.02], ["F", 0.9, -1.42, 3.02]]}}}, "notes": {"on all the methods": ["Charges from +1 to −1 were calculated, in a supercell of 78 atoms whose images lie 9.7 Å apart. There, at one mean-value k-point, away from Γ, VASP relaxed twelve defect structures with PBEsol, and then, with r²SCAN, the best at each charge that the defect held. A relaxation stops, often at its first step in the second functional, once it is predicted to gain under 4 meV more in the first or 8 meV in the second (16 after its first step), and that gain is counted. One that runs out of steps may have up to 50 meV left. The size correction (after Kumagai and Oba) uses a static permittivity of 4.6 to 5.4 by axis. Of the structures in PBEsol, 4 began from random places, at a charge of +1. Where PBEsol left other forms near the best there, the lowest few were relaxed in r²SCAN too. That stage found no clearly lower state that is counted.", "Only its likeliest places and some random ones were calculated, so a lower one may have been missed.", "A guest that takes a host atom's site, and leaves that atom between the others, can count as this defect too, but the search often misses such forms. The values aren't compared with those of the two as separate defects, which may cost less.", "Only the nearest neighbours are listed, so longer bonds may be left out.", "Every value leaves out spin–orbit coupling, which in r²SCAN hardly changes the host's gap.", "The host was relaxed with its symmetry kept. On a coarser k-mesh that both codes took, VASP's gap with the supercell's PAW files differs from our DFT code's in HSE06 by −0.035 eV (−0.4%), and in DD-RSH-CAM by −0.087 eV (−0.6%). The conduction-band bottom is set by our DFT code's gap, so depths below it from VASP's cells would change by as much against VASP's own.", "DD-RSH-CAM's share of exact exchange comes from the electronic permittivity in r²SCAN, and wasn't made self-consistent. Fitted to the screening in the random-phase approximation on r²SCAN's bands, its inverse range is 1.53 Å⁻¹.", "The search can still miss a lower structure. In 91 settled defects of a random sample, twelve further random starting structures at each charge that they held lowered the least energy at some Fermi level by over 0.1 eV in 11, in r²SCAN's first supercell. The median of those falls was 0.4 eV (17% of the gap), and the largest 1.9 eV. Counting unstable charges too, 27 of 424 states fell by over 0.1 eV. This record's values include no such further random structures.", "To scale any error here, 0.1 eV is 1.1% of this crystal's gap in HSE06. The tests and other runs of ours that the methods' notes cite mostly used earlier builds of the programs."], "on r²SCAN": ["Aligned by the mean electrostatic potential, HSE06's valence-band top lies 1.13 eV below r²SCAN's, and its conduction-band bottom 0.29 eV above r²SCAN's, whose gap is 8.05 eV with the supercell's settings. Unless it is said below, a deep level stays put while those edges move, so its depth changes by that edge's shift.", "With r²SCAN, VASP also relaxed the states that are stable or nearly so in a larger supercell, of 192 atoms whose images lie 13.1 Å apart, and corrected them likewise. That changed their energies by −0.02 eV at +1. The results include those changes, while the structures are the first cell's. Any other charge takes the change of the nearest one that was repeated. Counting from the valence-band top, the first cell alone gave (+1/0) not settled.", "The level (+1/0) isn't settled: at a charge of 0, no state was found that holds its electron, but with a calculated band mass of 0.53 free-electron masses that would be bound too tightly for a hydrogen-like model. It isn't known whether the defect can turn negative.", "At a charge of +1, it has 6 F at 1.79 to 2.05 Å.", "From its element at 0 K, whatever else that would form, it costs 0.59 eV less.", "These further numbers aren't settled. With a calculated band mass of 0.53 free-electron masses, a hydrogen-like model would bind the electron at a charge of 0 by roughly 0.28 eV, though it doesn't hold for so tight an orbit.", "These numbers aren't settled, and are only for information. With the Fermi level at the valence-band top, the formation energy came out at 3.08 eV or less at a charge of 0. A bound isn't a run's energy, but that of the next charge with a weakly bound carrier added.", "F₂ is taken as no richer than at 1000 K and 1 bar, and all else is at 0 K. With the Fermi level less than 6.14 eV above the valence-band top its energy is below zero, so it would form until it had pushed the Fermi level back.", "HSE06 often makes so wide a gap too narrow, by a few tenths of an eV or, in the widest, by over 2 eV, so levels may lie further from one edge or both than is given, and one just inside the true gap may be missed. The edges' error also passes into the formation energies of charged states, and of those with a shallow or localised carrier.", "The chemical potentials rest on energies at 0 K in r²SCAN, by our DFT code, of the elements, the host and any competing phases, each relaxed within its symmetry and searched for lower magnetic states in small cells. Those phases were picked from lists of known and predicted crystals by earlier calculations and learned potentials' estimates, so one may have been missed. Unmeasured cells that seem to be only the host with a little of the guest weren't counted."], "on HSE06": ["Our DFT code then relaxed the perfect cell and two of the defect's structures in HSE06, on the same lattice. The perfect cell's atoms hardly moved. The valence-band top and the gap of 9.47 eV are HSE06's by our DFT code for the crystal's own cell, whose atoms were relaxed likewise, but on a k-mesh and with its symmetry kept. That hardly changed the gap.", "At each structure's end our DFT code searched for a lower electronic state, with the net spin free. The atoms were held in that search, so it can miss a state that is lower only once they have moved. For the states that count it found none more than 0.03 eV lower.", "With r²SCAN, VASP also relaxed the states that are stable or nearly so in a larger supercell, of 192 atoms whose images lie 13.1 Å apart, and corrected them likewise. That changed their energies by −0.02 eV at +1. HSE06 wasn't run in that cell, and its energies at those charges are given the same changes. Any other charge takes the change of the nearest one that was repeated.", "As the Fermi level rises through the gap, the defect's charge goes from +1 to 0. (+1/0) isn't settled: at a charge of 0, no state was found that holds its electron, but with a calculated band mass of 0.53 free-electron masses that would be bound too tightly for a hydrogen-like model. It isn't known whether the defect can turn negative.", "Counting from the valence-band top, the study from r²SCAN's energies, in the same gap, has (+1/0) not settled.", "At a charge of +1, it has 6 F at 1.79 to 2.05 Å.", "In HSE06 some of the charge is in a band at a charge of 0, so that state is left out.", "The defect's own relaxation in HSE06 gained 0.00 eV at +1.", "These further numbers aren't settled. A state at a charge of 0 isn't counted, since some of the charge is in a band. If it is counted, then by HSE06's own states, at +1 and 0, (+1/0) lies 0.00 eV inside the conduction band. The energy of so spread an electron depends on the cell. At its one k-point, the perfect crystal's lowest empty level lies 0.59 eV above the conduction-band bottom, and the electron gains up to 0.15 eV by exchange with itself.", "HSE06 often makes so wide a gap too narrow, by a few tenths of an eV or, in the widest, by over 2 eV, so levels may lie further from one edge or both than is given, and one just inside the true gap may be missed."], "on DD-RSH-CAM": ["Our DFT code then relaxed the perfect cell and two of the defect's structures in DD-RSH-CAM, on the same lattice. The perfect cell's atoms moved by up to 0.01 Å, which gained 0.03 eV, and the defect's structures were given the same moves beforehand. The valence-band top and the gap of 14.21 eV are DD-RSH-CAM's by our DFT code for the crystal's own cell, whose atoms were relaxed likewise, but on a k-mesh and with its symmetry kept. That widened the gap by 0.01 eV. DD-RSH-CAM's share of exact exchange falls from 100% at short range to 51% at long range, which is the inverse of the crystal's electronic permittivity, and is half way between at 0.3 Å.", "At each structure's end our DFT code searched for a lower electronic state, with the net spin free. The atoms were held in that search, so it can miss a state that is lower only once they have moved. For the states that count it found none more than 0.03 eV lower.", "With r²SCAN, VASP also relaxed the states that are stable or nearly so in a larger supercell, of 192 atoms whose images lie 13.1 Å apart, and corrected them likewise. That changed their energies by −0.02 eV at +1. DD-RSH-CAM wasn't run in that cell, and its energies at those charges are given the same changes. Any other charge takes the change of the nearest one that was repeated.", "As the Fermi level rises through the gap, the defect's charge goes from +1 to 0. (+1/0) isn't settled: at a charge of 0, no state was found that holds its electron, but with a calculated band mass of 0.53 free-electron masses that would be bound too tightly for a hydrogen-like model. It isn't known whether the defect can turn negative.", "Counting from the valence-band top, the study from r²SCAN's energies, in HSE06's gap of 9.5 eV, has (+1/0) not settled.", "At a charge of +1, it has 6 F at 1.77 to 2.06 Å.", "In DD-RSH-CAM some of the charge is in a band at a charge of 0, so that state is left out.", "The defect's own relaxation in DD-RSH-CAM gained 0.03 eV at +1.", "These further numbers aren't settled. A state at a charge of 0 isn't counted, since some of the charge is in a band. If it is counted, then by DD-RSH-CAM's own states, at +1 and 0, (+1/0) lies 0.78 eV below the conduction-band bottom. The energy of so spread an electron depends on the cell. At its one k-point, the perfect crystal's lowest empty level lies 0.61 eV above the conduction-band bottom, and the electron gains up to 0.95 eV by exchange with itself.", "In our tests on seven alkali halides, DD-RSH-CAM's gap was within 0.45 eV of the measured one in five, and 0.8 and 1.3 eV too wide in the two fluorides. So this gap may be too wide, and levels may lie nearer one edge or both than is given."]}, "run_times": ["HSE06 single point, with a search for lower states, in our DFT code (78 atoms): 225 s on 8 vCPUs (AMD EPYC).", "HSE06 relaxation, with a search for lower states, in our DFT code, 3 runs (78 to 79 atoms): 119 to 292 s each on 8 vCPUs (AMD EPYC).", "HSE06 band edges of the host in our DFT code (6 atoms): 5 s on 16 vCPUs (AMD EPYC).", "HSE06 relaxation of the host's own cell in our DFT code (6 atoms): 10 s on 8 vCPUs (AMD EPYC).", "HSE06 band edges of the host in our DFT code (6 atoms): 11 s on 8 vCPUs (AMD EPYC).", "DD-RSH-CAM single point, with a search for lower states, in our DFT code (78 atoms): 546 s on 8 vCPUs (AMD EPYC).", "DD-RSH-CAM relaxation, with a search for lower states, in our DFT code, 3 runs (78 to 79 atoms): 270 to 1,011 s each on 8 vCPUs (AMD EPYC).", "DD-RSH-CAM band edges of the host in our DFT code (6 atoms): 10 s on 16 vCPUs (AMD EPYC).", "DD-RSH-CAM relaxation of the host's own cell in our DFT code (6 atoms): 80 s on 8 vCPUs (Intel Xeon).", "DD-RSH-CAM band edges of the host in our DFT code (6 atoms): 14 s on 8 vCPUs (AMD EPYC).", "HSE06 single point of a reference in our DFT code (1 atoms): 10 s on 8 vCPUs (AMD EPYC).", "r²SCAN single point, with a search for lower states, in our DFT code, 2 runs (78 to 79 atoms): 30 to 31 s each on 8 vCPUs (AMD EPYC).", "r²SCAN single point of a reference in our DFT code (1 atoms): 5 s on 8 vCPUs (Intel Xeon)."]}